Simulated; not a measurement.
{"formula": "K2TcI2Cl4", "space_group": "C2/m", "property": "relaxed structure and formation energy", "method": {"name": "r²SCAN+rVV10", "program": "dft"}, "notes": ["The values with spin–orbit coupling rest on a further run, with no atom moved and the spins started along c. All the others leave it out.", "The hull is built from a list of measured and predicted phases of these elements, in the same method. Most of those were relaxed by a learned potential and then loosely by DFT, which in a few left the potential's cell as it was.", "In our tests the cohesive energies of 22 transition metals missed by 0.4 eV per atom on average, and a compound carries its elements' errors in proportion.", "The density takes Tc's mass number as 98.", "The formation energy is relative to bcc K, hcp Tc, solid I₂ and Cl₂ molecules.", "Our list of phases has no other structure of this formula, so none was compared.", "Technetium has no stable isotope, so this crystal is radioactive.", "Its gap is called direct or indirect in the zone of the magnetic cell, which is twice as large as the crystal's primitive cell and folds its bands.", "Without a U, the gap in r²SCAN+rVV10 of a compound with moments on an open d shell can be several times too narrow.", "With spin–orbit coupling a gap in r²SCAN+rVV10 is usually too narrow, so it needn't be nearer the real one than the gap without.", "r²SCAN+rVV10 can choose the wrong magnetic order, or give one to a crystal that really has none."], "values": {"formation_energy_eV_per_atom": -1.423, "energy_above_hull_meV_per_atom": 18, "cohesive_energy_eV_per_atom": 3.27, "band_gap_eV": 1.73, "gap_is_direct": false, "least_direct_gap_eV": 1.81, "density_g_per_cm3": 3.46, "volume_Å3_per_atom": 30.45, "magnetic_order": "antiferromagnetic", "kind_of_order_is_decided_in_this_method": true, "net_moment_μB_per_formula_unit": 0.0, "formation_energy_with_spin_orbit_eV_per_atom": -1.419, "band_gap_with_spin_orbit_eV": 1.61, "dimensions_of_bonding": 3, "is_polar": false, "nearest_neighbours_Å": {"Tc–Cl": 2.37, "Tc–I": 2.74, "K–Cl": 3.21}, "neighbours": {"K": "6 Cl (2 at 3.21, 2 at 3.24 and 2 at 3.95 Å) and 4 I (1 at 3.53, 2 at 3.68 and 1 at 3.95 Å) [2 more Cl at 4.23 Å]", "Tc": "4 Cl at 2.37 Å and 2 I at 2.74 Å [TcCl₄I₂ octahedron]", "I": "1 Tc at 2.74 Å and 4 K (1 at 3.53, 2 at 3.68 and 1 at 3.95 Å)", "Cl": "1 Tc at 2.37 Å and 3 K (1 at 3.21, 1 at 3.24 and 1 at 3.95 Å)"}, "lowest_mixture_of_other_formulas": [{"formula": "K2TcCl6", "space_group": "Fm-3m", "share_of_atoms": 0.667, "formation_energy_eV_per_atom": -1.712, "structure_is_from": "the Materials Project"}, {"formula": "K2TcI6", "space_group": "P2_1/c", "share_of_atoms": 0.333, "formation_energy_eV_per_atom": -0.9, "structure_is_from": "the Materials Project"}], "energy_above_that_mixture_meV_per_atom": 18}, "structure": {"cell": {"a": 12.446, "b": 7.162, "c": 7.478, "beta": 124.71}, "sites": [["K", "4i", 0.2526, 0, 0.7955], ["Tc", "2a", 0, 0, 0], ["I", "4i", 0.2609, 0, 0.3308], ["Cl", "8j", 0.0369, 0.233, 0.8164]], "relaxed_in": "r²SCAN+rVV10", "before_relaxation": {"source": "a calculated one from the Alexandria database", "space_group": "C2/m", "cell": {"a": 12.739, "b": 7.421, "c": 7.777, "beta": 123.59}, "sites": [["K", "4i", 0.2565, 0, 0.8014], ["Tc", "2a", 0, 0, 0], ["I", "4i", 0.2496, 0, 0.3258], ["Cl", "8j", 0.0443, 0.2268, 0.8318]]}}, "notes_on_the_results": {"notes": ["DFT reaches this structure both by itself and after a learned potential has taken the relaxation's first steps. No distortion of lower symmetry was looked for, except any that an order of spins or orbitals brings, so the crystal may be unstable against one."], "on_the_method": {"known_error": "On compounds with a large volume per atom in our tests, it missed measured formation enthalpies by 0.06 eV per atom and volumes by 1.7% on average. Its competing phases and elements may have used any of our builds. Put on one zero, their energies agreed within 0.13 meV per atom in nine of ten, but about one magnetic run in fifty ended in another state."}}, "run_times": {"relaxation_and_ground_state": ["The learned potential PET-MAD, first guess at the structure, which DFT may not use (9 atoms): 21 s on 4 vCPUs (AMD EPYC).", "r²SCAN+rVV10 single point, 6 runs (9 atoms): from 12 s (3×3×3 k-mesh, spin-polarised) to 25 s (36 k-points, spin-polarised) on 4 vCPUs (Intel Xeon), summing to 1.9 min.", "r²SCAN+rVV10 single point, 7 runs (spin-polarised): from 5 s (18 atoms, 24 k-points, light settings) to 16 s (18 atoms, 72 k-points) on 16 vCPUs, summing to 62 s.", "r²SCAN+rVV10 relaxation, 2 runs (9 atoms, spin-polarised): 10 s (24 k-points, 5 steps) and 13 s (36 k-points, 6 steps) on 16 vCPUs (Intel Xeon).", "r²SCAN+rVV10 single point with band energies, 3 runs (18 atoms, spin-polarised): from 20 s (72 k-points, bands at 21 k-points) to 28 s (72 k-points, bands at 54 k-points) on 16 vCPUs, summing to 70 s.", "r²SCAN+rVV10+SOC single point with band energies, 2 runs (18 atoms, 12 k-points): 33 s (bands at 12 k-points) and 68 s (with a search for the band edges over many further k-points) on 16 vCPUs (Intel Xeon).", "Together these used 77 vCPU-minutes."]}}